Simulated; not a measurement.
{"formula": "NiPtBi6", "space_group": "C2/m", "property": "electric field gradients and quadrupole couplings", "method": {"name": "r²SCAN+rVV10", "program": "dft", "known_error": "In our tests on 74 crystals, 83 quadrupole couplings of various elements lay typically 10% from the measured ones, and within 25% four times in five, though small ones can be far off."}, "notes": ["The gradients are for atoms at rest. Vzz is the tensor's principal value of largest size. A coupling is the size of eQVzz/h, for the isotope's tabulated quadrupole moment Q (Stone, IAEA, INDC(NDS)-0833, 2021, and for Bi arXiv:2503.19488). A site's number counts its element's sites in the structure's order. The gradients are calculated with harder PAW data than usual, which can change the gradients at elements other than Bi by about a tenth.", "Spin–orbit coupling is left out, which can move the gradients at and beside Pt and Bi. In our tests it moved some heavy elements' by next to nothing, and Bi's in Bi₂Se₃ by over half."], "caution": "Some of these results are doubtful; see the notes after them.", "structure": {"cell": {"a": 13.7, "b": 9.681, "c": 9.699, "beta": 134.98}, "sites": [["Ni", "4e", 0.25, 0.25, 0], ["Pt", "4f", 0.25, 0.25, 0.5], ["Bi", "4i", 0.1534, 0, 0.3086], ["Bi", "4i", 0.1641, 0, 0.9885], ["Bi", "8j", 0.0069, 0.3345, 0.6657], ["Bi", "8j", 0.1653, 0.3409, 0.1584]], "relaxed_in": "r²SCAN+rVV10", "starting_structure": "a calculated one from the Alexandria database"}, "values": {"sites": {"Ni": {"Vzz_1e21_V_per_m2": null}, "Pt": {"Vzz_1e21_V_per_m2": null}, "Bi1": {"Vzz_1e21_V_per_m2": 15.1, "asymmetry": 0.92, "Vzz_axis": "along a", "isotope": "209Bi", "quadrupole_coupling_size_MHz": 154, "highest_NQR_line_MHz": 23.9}, "Bi2": {"Vzz_1e21_V_per_m2": -27.8, "asymmetry": 0.36, "Vzz_axis": "along b", "isotope": "209Bi", "quadrupole_coupling_size_MHz": 284, "highest_NQR_line_MHz": 46.8}, "Bi3": {"Vzz_1e21_V_per_m2": -20.4, "asymmetry": 0.58, "Vzz_axis": "at 17° to its shortest bond (to Ni)", "isotope": "209Bi", "quadrupole_coupling_size_MHz": 209, "highest_NQR_line_MHz": 33.8}, "Bi4": {"Vzz_1e21_V_per_m2": -20.8, "asymmetry": 0.57, "Vzz_axis": "at 16° to its shortest bond (to Ni)", "isotope": "209Bi", "quadrupole_coupling_size_MHz": 212, "highest_NQR_line_MHz": 34.4}}}, "ground_state": {"method": "r²SCAN+rVV10", "program": "dft", "energy_above_hull_meV_per_atom": 34, "magnetic_order": "none"}, "notes_on_the_results": {"notes": ["In 10²¹ V/m², Vzz comes out as −0.85 (asymmetry 0.63) at Ni and −1.47 (asymmetry 0.52) at Pt. That isn't given as a value, since it changes much with the k-points.", "By Löwdin's projections, Bi2's p orbital along the axis of Vzz holds 1.16 electrons, and the two across it 1.03 each on average; Bi3's p orbital along the axis of Vzz holds 1.12 electrons, and the two across it 1.03 each on average; Bi4's p orbital along the axis of Vzz holds 1.12 electrons, and the two across it 1.03 each on average. These counts move charge from anions to cations, so they compare only between sites with like neighbours, and to about 0.03 electron. In our tests an imbalance of under 0.2 electron followed the gradient poorly.", "Where the asymmetry is near 1, Vzz's sign and axis say little."]}, "run_times": {"this_property": ["r²SCAN+rVV10 single point with electric field gradients, 2 runs (16 atoms, 800 eV cutoff): 1.9 min (192 k-points) and 3.1 min (448 k-points) on 16 vCPUs (Intel Xeon).", "r²SCAN+rVV10 single point (16 atoms, 192 k-points): 45 s on 16 vCPUs (Intel Xeon).", "Together these used 91 vCPU-minutes."]}}